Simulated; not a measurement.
{"reaction": "S(OEt)2 → S(OH)(OEt) + C2H4", "what": "Loss of an alkene from OEt in diethoxosulfur, in the gas", "ligands": {"OEt": "ethoxo", "OH": "hydroxo"}, "about": "Each species is calculated as one uncharged molecule in vacuum, in its lowest form found, whatever its form in a real solid, liquid or vapour. Molecules are chosen to fill series, and some have never been made.", "series": ["Loss of an alkene from OEt in M(OEt)2, in the gas", "Loss of an alkene from X in SX2, in the gas"], "method": {"program": "Our DFT code, in Gaussian basis sets, with all electrons and scalar relativity (X2C).", "structures": "Shapes, conformers and spins were searched with the learned potential OrbMol-v2. The lowest few of each spin were then relaxed in PBE0-D3(BJ), which also gave the harmonic vibrations. That used x2c-TZVPPall on C and H, and the energies' basis on other atoms.", "energies": "Single points on those structures, each with a search for lower electronic states, in x2c-TZVPPall (quadruple zeta from K on) with added diffuse functions, and with no counterpoise correction. Open shells are unrestricted, and so is a singlet where that lowers it. Each species has the spin that is lowest in ωB97M-V, which is the main method. ωB97M(2) is a double hybrid.", "CCSD(T)": "On restricted Hartree–Fock orbitals, in x2c-TZVPPall, plus MP2's change on going to x2c-QZVPPall with added diffuse functions. Hf to Hg instead have cc-pwCVTZ-PP and cc-pwCVQZ-PP, with core potentials. The valence is correlated, with any shells just under it, and the rest is frozen. It isn't extrapolated to a complete basis.", "ωB97M-V in PySCF": "A repeat in a second code, PySCF, on the same structures, in def2-TZVPPD, which has core potentials beyond Kr and otherwise no relativity.", "thermal_terms": "An ideal gas at 1 bar, of rigid rotors with PBE0-D3(BJ)'s unscaled harmonic vibrations. The entropy of modes under about 100 cm⁻¹ is damped by Grimme's formula. Only one conformer counts, so entropies and free energies of floppy molecules are rough. All the methods share these terms, and the spin–orbit shift.", "charges_and_bond_orders": "Intrinsic charges and spin populations come from our DFT code's own form of intrinsic atomic orbitals, and bond orders are Wiberg–Mayer indices in similar orbitals.", "spin_orbit_coupling": "Only degenerate radicals' first-order lowering is counted, from their PBE0 orbitals, or for a free atom from our DFT code's built-in PBE atom."}, "check_against_measurements": "This kind of step is unchecked, as the check had no such case. On 16 measured enthalpies of reductive elimination (of H2, CH4, SiH4 or a halogen, mostly from groups 13 and 14), ωB97M-V is off by a mean of 11 kJ/mol (3.7%), and passes the marks that were set beforehand.", "check_of_the_search": "Of 139 random reactions that were searched again, with 2.5 times the effort and other random starts, 0 of 263 species and 2 of 32 saddles came out over 4 kJ/mol lower. The largest fall in a barrier was 41 kJ/mol (13%). The reaction enthalpies moved by a mean of 0.1 kJ/mol (0.04%). That leaves out 1 whose repeat hadn't ended.", "products_less_reactants": {"enthalpy_at_298_K_kJ_per_mol": {"ωB97M-V": 70.6, "PBE0-D3(BJ)": 82.1, "r²SCAN-D4": 78.0, "ωB97M(2)": 74.3, "CCSD(T)": 68.1, "ωB97M-V in PySCF": 71.6}, "agreement": "The 6 values agree on its sign. They span 14 kJ/mol, or 20% of ωB97M-V's.", "its_parts_kJ_per_mol": {"ωB97M-V electronic energy": 81.1, "spin–orbit shift": 0.0, "PBE0-D3(BJ) zero-point energy": -13.4, "heating to 298 K": 2.9}, "PBE0-D3(BJ)_entropy_at_298_K_J_per_mol_K": 164, "ωB97M-V_Gibbs_energy_at_1_bar_kJ_per_mol": {"298 K": 22, "500 K": -13, "700 K": -48}, "D3(BJ)_dispersion's_part_of_PBE0's_value_kJ_per_mol": 7.3}, "barrier": {"path": "One step, in the reactant's spin, in which a hydrogen moves from the alkyl group's second carbon to the ligand's donor atom, whose bond to that group breaks. No other mechanism was searched, and one may be faster.", "search": "It's the lowest found in 40 tries with the learned potential OrbMol-v2, refined in ωB97M-V. Only the potential's own saddle, which lies close by, was followed downhill to both sides.", "check_against_measurements": "This kind of step is unchecked, as the check had no such case. A check on 9 measured activation energies (of β-hydride elimination from alkyls of B, Al and Ga, and of the decay of SiH4, Si2H6 and GeH4) missed its marks, as only 5 gave a saddle in PBE0. With ωB97M-V added for such saddles, 9 of the same cases give one, and ωB97M-V is off by a mean of 10 kJ/mol (6.3%), and most on Si2H6, whose saddle lies under its products. Its changes between like molecules are 83% off, and too few are clear for a verdict.", "notes": ["PBE0-D3(BJ) gave no saddle here that could be followed down to both sides, so for this barrier the structures and vibrations of the saddle and the reactants are ωB97M-V's."], "from_the_separate_reactants_to_the_saddle_without_tunnelling": {"enthalpy_at_298_K_kJ_per_mol": {"ωB97M-V": 245.3, "PBE0-D3(BJ)": 227.2, "r²SCAN-D4": 202.0, "ωB97M(2)": 245.5, "CCSD(T)": 241.0, "ωB97M-V in PySCF": 245.8}, "agreement": "The 6 values agree on its sign. They span 44 kJ/mol, or 18% of ωB97M-V's.", "its_parts_kJ_per_mol": {"ωB97M-V electronic energy": 267.3, "spin–orbit shift": 0.0, "ωB97M-V zero-point energy": -22.3, "heating to 298 K": 0.3}, "ωB97M-V_entropy_at_298_K_J_per_mol_K": 9, "ωB97M-V_Gibbs_energy_at_1_bar_kJ_per_mol": {"298 K": 243, "500 K": 241, "700 K": 238}, "D3(BJ)_dispersion's_part_of_PBE0's_value_kJ_per_mol": -0.1}, "saddle_in_ωB97M-V_with_PBE0's_charges_and_orders": {"imaginary_wavenumber_cm⁻¹": 1472, "breaking": [{"bond": "C–H", "length_Å": 1.32, "order": 0.47}, {"bond": "O–C", "length_Å": 2.086, "order": 0.38}], "forming": [{"bond": "O–H", "length_Å": 1.341, "order": 0.34}], "moving_hydrogen's_intrinsic_charge_e": 0.31, "centre's_intrinsic_charge_e": 0.67, "atoms_Å": "S 0.000 0.000 0.000; C 0.822 -3.901 0.099; C -0.105 -3.415 1.018; O 0.143 -1.584 0.052; H 0.465 -4.508 -0.723; H 0.839 -2.658 -0.346; H 1.829 -4.105 0.442; H -1.167 -3.477 0.837; H 0.195 -3.067 1.995; C 3.367 1.133 1.631; C 2.480 0.530 0.567; O 1.132 0.542 1.057; H 4.404 1.139 1.295; H 3.305 0.556 2.553; H 3.065 2.157 1.845; H 2.772 -0.502 0.352; H 2.526 1.098 -0.365"}}, "rates": {"method": "Transition-state theory for this one path, with no tunnelling or recrossing. It's capped where the step or its reverse would outrun the collisions of hard spheres 5 Å across. It's the forward rate alone, in the high-pressure limit, so a small molecule at a reactor's pressure can be far slower, and a surface far faster. The rates aren't checked against measurements, and an error of 10 kJ/mol changes one 8-fold at 300 °C. The methods share their entropies, whose error can be tenfold too, and isn't in the spread.", "200 °C": {"log10_of_the_rate_per_s": {"ωB97M-V": -13.6, "PBE0-D3(BJ)": -11.6, "r²SCAN-D4": -8.8, "ωB97M(2)": -13.6, "CCSD(T)": -13.1}, "spread_across_methods_in_powers_of_ten": 4.8, "in_ωB97M-V": {"set_by": "the saddle", "ΔH_kJ_per_mol": 246, "log10_of_the_prefactor_of_exp(−ΔH/RT)_per_s": 13.6}}, "300 °C": {"log10_of_the_rate_per_s": {"ωB97M-V": -8.8, "PBE0-D3(BJ)": -7.1, "r²SCAN-D4": -4.8, "ωB97M(2)": -8.8, "CCSD(T)": -8.4}, "spread_across_methods_in_powers_of_ten": 4.0, "in_ωB97M-V": {"set_by": "the saddle", "ΔH_kJ_per_mol": 247, "log10_of_the_prefactor_of_exp(−ΔH/RT)_per_s": 13.7}}, "400 °C": {"log10_of_the_rate_per_s": {"ωB97M-V": -5.4, "PBE0-D3(BJ)": -4.0, "r²SCAN-D4": -2.0, "ωB97M(2)": -5.4, "CCSD(T)": -5.0}, "spread_across_methods_in_powers_of_ten": 3.4, "in_ωB97M-V": {"set_by": "the saddle", "ΔH_kJ_per_mol": 247, "log10_of_the_prefactor_of_exp(−ΔH/RT)_per_s": 13.8}}}, "species": [{"species": "S(OEt)2", "name": "diethoxosulfur", "formula": "C4H10O2S", "spin": "singlet", "starts_relaxed": {"by the learned potential": 32, "by DFT, until clearly higher": 3}, "in_PBE0-D3(BJ)": {"bonds_to_the_centre": [{"ligand": "OEt", "count": 2, "distances_Å": {"S–O": 1.628}, "bond_order": 0.91, "relaxed_force_constant_N_per_m": 409, "ligand's_intrinsic_charge_e": -0.31}], "angles_degrees": {"O–S–O": [104]}, "centre's_charge_e": {"intrinsic": 0.62, "Bader": 1.14}, "dipole_moment_D": 1.53, "highest_filled_level_eV": -6.22, "orbital_gap_eV": 6.07, "zero_point_energy_kJ_per_mol": 373.5, "entropy_at_298_K_J_per_mol_K": 394, "strongest_harmonic_infrared_bands_[cm⁻¹,km/mol]": [[781, 108], [914, 160], [1062, 173], [1075, 49], [3140, 84]], "atoms_Å": "S 0.000 0.000 0.000; C 0.162 -3.854 -0.547; C -0.018 -2.585 0.243; O 0.248 -1.479 -0.633; H -0.528 -3.887 -1.391; H 1.180 -3.931 -0.931; H -0.030 -4.719 0.091; H -1.036 -2.489 0.630; H 0.675 -2.541 1.087; C 3.577 0.977 1.194; C 2.500 0.676 0.187; O 1.326 0.266 0.906; H 4.488 1.290 0.681; H 3.807 0.094 1.792; H 3.267 1.777 1.867; H 2.799 -0.130 -0.488; H 2.253 1.553 -0.418"}}, {"species": "S(OH)(OEt)", "name": "ethoxo(hydroxo)sulfur", "formula": "C2H6O2S", "spin": "singlet", "starts_relaxed": {"by the learned potential": 32, "by DFT, until clearly higher": 3}, "in_PBE0-D3(BJ)": {"bonds_to_the_centre": [{"ligand": "OH", "count": 1, "distances_Å": {"S–O": 1.643}, "bond_order": 0.91, "relaxed_force_constant_N_per_m": 404, "ligand's_intrinsic_charge_e": -0.32}, {"ligand": "OEt", "count": 1, "distances_Å": {"S–O": 1.622}, "bond_order": 0.92, "relaxed_force_constant_N_per_m": 425, "ligand's_intrinsic_charge_e": -0.3}], "angles_degrees": {"O–S–O": [104]}, "centre's_charge_e": {"intrinsic": 0.62, "Bader": 1.13}, "dipole_moment_D": 1.23, "highest_filled_level_eV": -6.4, "orbital_gap_eV": 5.97, "zero_point_energy_kJ_per_mol": 225.9, "entropy_at_298_K_J_per_mol_K": 339, "strongest_harmonic_infrared_bands_[cm⁻¹,km/mol]": [[531, 90], [802, 131], [931, 87], [1068, 112], [3818, 75]], "atoms_Å": "S 0.000 0.000 0.000; O 0.122 1.264 -1.042; H -0.496 1.948 -0.764; C -2.192 -2.534 -1.979; C -0.963 -1.713 -1.699; O -1.249 -0.859 -0.577; H -2.011 -3.193 -2.829; H -3.041 -1.892 -2.217; H -2.455 -3.147 -1.116; H -0.697 -1.088 -2.555; H -0.102 -2.340 -1.450"}}, {"species": "C2H4", "name": "ethylene", "formula": "C2H4", "smiles": "C=C", "spin": "singlet"}], "run_times": ["search over shapes, conformers and spins, with the learned potential OrbMol-v2, 3 runs (6 to 17 atoms): 14 to 73 s each on 4 vCPUs (AMD EPYC).", "PBE0-D3(BJ) relaxations and vibrations, in our DFT code (17 atoms): 106 s on 8 vCPUs (AMD EPYC).", "single points in four functionals, with PBE0's charges and bond orders, in our DFT code, 3 runs (17 atoms): 56 to 72 s each on 8 vCPUs (AMD EPYC).", "PBE0-D3(BJ) relaxations and vibrations, in our DFT code, 2 runs (6 to 11 atoms): 10 to 75 s each on 4 vCPUs (AMD EPYC).", "single points in four functionals, with PBE0's charges and bond orders, in our DFT code, 2 runs (6 to 11 atoms): 17 to 58 s each on 4 vCPUs (AMD EPYC).", "CCSD(T) in a triple-zeta basis, and MP2 in a quadruple-zeta one, in our DFT code, 3 runs (17 atoms): 138 to 226 s each on 16 vCPUs (AMD EPYC).", "CCSD(T) in a triple-zeta basis, and MP2 in a quadruple-zeta one, in our DFT code (11 atoms): 44 s on 8 vCPUs (AMD EPYC).", "CCSD(T) in a triple-zeta basis, and MP2 in a quadruple-zeta one, in our DFT code (6 atoms): 5 s on 4 vCPUs (AMD EPYC).", "search for the saddle point, with the learned potential OrbMol-v2 (17 atoms): 240 s on 4 vCPUs (AMD EPYC).", "PBE0-D3(BJ) saddle search and vibrations, in our DFT code (17 atoms): 1,107 s on 8 vCPUs (AMD EPYC).", "ωB97M-V saddle search, relaxations and vibrations, in our DFT code (17 atoms): 247 s on 8 vCPUs (AMD EPYC)."]}